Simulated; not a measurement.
{"formula": "Tl", "space_group": "Im-3m", "property": "surface energy and work function", "of": {"face": "(1 1 0)", "termination": "Tl, with Tl at 2.77 Å beneath it as cut"}, "method": {"name": "r²SCAN on a slab", "program": "dft", "known_error": "In our r²SCAN tests, work functions were 0.2 eV too low on average and up to 0.7 (37 faces of 16 crystals), and five elements' mean surface energies within 21% of measurement; compounds' are untested."}, "notes": ["The surface stress is rough: in our test on one face of a metal, it went from 0.8 to 1.9 N/m with the mesh and the thickness.", "The cut breaks 18.4 Tl–Tl (3.39 Å) bonds per nm², for the two new faces together.", "The slab is bare and stoichiometric. A learned potential (PET-OMat) chose its cut and starting positions, from which r²SCAN relaxed it. A reconstruction may have been missed, and no other thickness was tried.", "The values leave out spin–orbit coupling."], "caution": "Some of these results are doubtful; see the notes after them.", "values": {"surface_energy_J_per_m2": 0.35, "work_function_eV": 3.7, "tensile_surface_stress_averaged_over_directions_N_per_m": 0.9, "outer_atoms_move_out_from_slab_middle_A": {"Tl": 0.03}}, "measured": ["Measured on Tl (phase not stated): mean surface energy 0.562 J/m² (525 to 559 K).", "Measured on Tl (phase not stated): mean surface energy 0.562 J/m² (545 K, in vacuum or argon).", "Measured on Tl (phase not stated): mean surface energy 0.56 J/m² (553 K).", "Measured on Tl (β, Im-3m): work function 3.78 eV (polycrystal, 533 K, photoemission)."], "structure": {"cell": {"a": 3.919}, "sites": [["Tl", "2a", 0, 0, 0]], "relaxed_in": "r²SCAN", "starting_structure": "a calculated one from the Materials Project", "slab": {"atoms": 6, "thickness_A": 16.6, "surface_cell": {"a": 3.39, "b": 3.39, "gamma": 109.5}}}, "ground_state": {"method": "r²SCAN", "program": "dft", "energy_above_hull_meV_per_atom": 5, "magnetic_order": "none"}, "notes_on_the_results": {"notes": ["The atoms of so soft a crystal can stay where the learned potential left them, with forces under the limit, so the outer atoms' moves are unsure.", "The remaining notes are on the crystal's structure and ground state.", "r²SCAN puts another form of this element lower, and its energy above the hull is measured from that."]}, "run_times": {"this_property": ["The learned potential PET-OMat, first guess at the structure, which DFT may not use (1 atom): 11 s on 4 vCPUs (AMD EPYC).", "The learned potential PET-OMat, screening and relaxations of candidate slabs, 3 runs (at most 112 atoms): from 18 s (1 face) to 34 s (7 faces) on 16 vCPUs, summing to 71 s.", "r²SCAN relaxation in a fixed cell, 2 runs (cell with vacuum): 11 s (6 atoms, 121 k-points, 3 steps) and 12 s (8 atoms, 100 k-points, 4 steps) on 4 vCPUs (Intel Xeon).", "r²SCAN relaxation in a fixed cell, 3 runs (cell with vacuum): from 18 s (16 atoms, 50 k-points, 5 steps) to 86 s (20 atoms, 44 k-points, 12 steps) on 16 vCPUs, summing to 2.1 min.", "r²SCAN single point, 6 runs: from 13 s (1 atom, 6,144 k-points) to 45 s (1 atom, 6,560 k-points) on 4 vCPUs (Intel Xeon), summing to 2.5 min.", "r²SCAN single point, 4 runs: from 8 s (10 atoms, 160 k-points, cell with vacuum) to 22 s (16 atoms, 98 k-points, cell with vacuum) on 16 vCPUs, summing to 57 s.", "Together these used 80 vCPU-minutes.", "These runs were for 5 cuts of its faces together."]}}